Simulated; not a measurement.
{"formula": "La2PdAu3Ga4", "space_group": "P-4m2", "property": "relaxed structure and formation energy", "method": {"name": "r²SCAN", "program": "our DFT code", "known_error": "On alloys and other crystals with few anions or none in our tests, it missed measured formation enthalpies by 0.05 eV per atom and volumes by 1.5% on average. Its competing phases and elements may have used any of our builds. Put on one zero, their energies agreed within 0.13 meV per atom in nine of ten, but about one magnetic run in fifty ended in another state."}, "notes": ["A learned potential took the relaxation's first steps, and DFT finished it. No distortion of lower symmetry was looked for, except any that an order of spins or orbitals brings, so the crystal may be unstable against one.", "The values with spin–orbit coupling rest on a further run, with no atom moved. All the others leave it out. In our tests on six compounds, our DFT code and VASP differed by 0.01 eV per atom on average in the coupling's effect on the formation energy.", "The hull is built from a list of measured and predicted phases of these elements, in the same method. Most of those were relaxed by a learned potential and then loosely by DFT, which in a few left the potential's cell as it was.", "In our tests the cohesive energies of 22 transition metals missed by 0.4 eV per atom on average, and a compound carries its elements' errors in proportion.", "The states at the Fermi level are averaged over about 0.1 eV.", "A label such as Au1 counts that element's sites, in the structure's order.", "The formation energy is relative to double hcp La, fcc Pd (ferromagnetic in r²SCAN, unlike the real metal; the moments lower that metal by about 10 meV per Pd atom), fcc Au and α-Ga.", "Our list of phases has no other structure of this formula, so none was compared."], "values": {"formation_energy_eV_per_atom": -0.791, "energy_above_hull_meV_per_atom": 1, "cohesive_energy_eV_per_atom": 4.15, "band_gap_eV": 0.0, "states_at_fermi_level_per_eV_per_atom": 0.49, "unenhanced_sommerfeld_coefficient_mJ_per_K2_per_mol_of_atoms": 1.15, "density_g_per_cm3": 10.15, "volume_Å3_per_atom": 20.52, "magnetic_order": "none", "formation_energy_with_spin_orbit_eV_per_atom": -0.813, "band_gap_with_spin_orbit_eV": 0.0, "states_at_fermi_level_with_spin_orbit_per_eV_per_atom": 0.48, "dimensions_of_bonding": 3, "is_polar": false, "nearest_neighbours_Å": {"Au–Ga": 2.54, "Pd–Ga": 2.56, "La–Au": 3.37}, "neighbours": {"La": "6 Au (4 at 3.37 and 2 at 3.42 Å), 8 Ga at 3.41 Å and 2 Pd at 3.42 Å", "Pd": "4 Ga at 2.56 Å, 4 Au at 3.14 Å and 4 La at 3.42 Å [distorted cuboctahedron]", "Au1": "4 Ga at 2.56 Å, 4 Pd at 3.14 Å and 4 La at 3.42 Å [distorted cuboctahedron]", "Au2": "5 Ga (1 at 2.54 and 4 at 2.61 Å) and 4 La at 3.37 Å", "Ga1 and Ga2": "4 Au at 2.61 Å, 4 Ga at 3.14 Å and 4 La at 3.41 Å", "Ga3": "3 Au (1 at 2.54 and 2 at 2.56 Å), 2 Pd at 2.56 Å and 4 La at 3.41 Å"}, "lowest_mixture_of_other_formulas": [{"formula": "LaAu2Ga2", "space_group": "P4/nmm", "share_of_atoms": 0.5, "formation_energy_eV_per_atom": -0.76, "structure_is_from": "Alexandria"}, {"formula": "LaPdAuGa2", "space_group": "P4/nmm", "share_of_atoms": 0.5, "formation_energy_eV_per_atom": -0.823, "structure_is_from": "OQMD"}], "energy_above_that_mixture_meV_per_atom": 1}, "structure": {"cell": {"a": 4.444, "c": 10.389}, "sites": [["La", "2g", 0, 0.5, 0.2506], ["Pd", "1a", 0, 0, 0], ["Au", "1b", 0.5, 0.5, 0], ["Au", "2g", 0, 0.5, 0.6322], ["Ga", "1c", 0.5, 0.5, 0.5], ["Ga", "1d", 0, 0, 0.5], ["Ga", "2g", 0, 0.5, 0.8768]], "relaxed_in": "r²SCAN", "before_relaxation": {"source": "a calculated one from the Alexandria database", "space_group": "P-4m2", "cell": {"a": 4.486, "c": 10.441}, "sites": [["La", "2g", 0, 0.5, 0.2491], ["Pd", "1a", 0, 0, 0], ["Au", "1b", 0.5, 0.5, 0], ["Au", "2g", 0, 0.5, 0.6339], ["Ga", "1c", 0.5, 0.5, 0.5], ["Ga", "1d", 0, 0, 0.5], ["Ga", "2g", 0, 0.5, 0.8772]]}}, "notes_on_the_results": {"notes": ["The relaxed crystal is itself among the listed phases, one from Alexandria.", "No lower state came from starting with parallel or opposed spins."]}, "run_times": {"relaxation_and_ground_state": ["The learned potential PET-MAD, first guess at the structure, which DFT may not use (10 atoms): 11 s on 4 vCPUs (AMD EPYC).", "Our DFT code, r²SCAN single point, 8 runs (10 atoms): from 11 s (192 k-points, light settings) to 30 s (192 k-points, spin-polarised, light settings) on 4 vCPUs (AMD EPYC), summing to 2.6 min.", "Our DFT code, r²SCAN single point, 4 runs (20 atoms, spin-polarised, light settings): from 17 s (98 k-points) to 31 s (96 k-points) on 16 vCPUs (AMD EPYC), summing to 90 s.", "Our DFT code, r²SCAN relaxation (10 atoms, 196 k-points, 5 steps): 12 s on 16 vCPUs (AMD EPYC).", "Our DFT code, r²SCAN single point with band energies (10 atoms, 256 k-points, bands at 121 k-points): 15 s on 16 vCPUs (AMD EPYC).", "Our DFT code, r²SCAN single point with density of states (10 atoms, 147 k-points, 1,176-point k-mesh for the density of states): 12 s on 16 vCPUs (AMD EPYC).", "Our DFT code, r²SCAN+SOC single point with density of states (10 atoms, 147 k-points, 1,176-point k-mesh for the density of states): 38 s on 16 vCPUs (AMD EPYC).", "Together these used 56 vCPU-minutes."]}}